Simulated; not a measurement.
{"formula": "Ca2MnAl2Si3O12(OH)", "space_group": "P2_1/m", "property": "magnetic ground state among collinear orders", "method": {"name": "r²SCAN+U (U = 1.7 eV on Mn)", "program": "dft", "known_error": "On oxides and halides with a U in our tests, it told rightly whether a magnet has a net moment or is an antiferromagnet in 158 of 184, missed measured ordered moments by 0.3 μB on average, and gave an order to 10 of 11 that really have none. Its competing phases and elements may have used one too. Put on one zero, their energies agreed within 0.13 meV per atom in nine of ten, but about one magnetic run in fifty ended in another state."}, "notes": ["The moments are spins alone, and a site's is that within a sphere whose radius is about 0.4 of its atom's shortest bond.", "A label such as O1 counts that element's sites, in the structure's order.", "In our tests on oxides, the gap in r²SCAN with a U missed measured ones by 0.5 eV on average, and was about as often too wide as too narrow."], "caution": "Some of these results are doubtful; see the notes after them.", "values": {"magnetic_order": "antiferromagnetic", "kind_of_order_is_decided_in_this_method": true, "net_moment_μB_per_formula_unit": 0.0, "site_moments_μB": {"Mn": [3.31, -3.31], "O1": [0.03, -0.03]}, "list_of_orders": [{"order": "the ground state's order (spins opposed in all of the Mn–Mn pairs at 5.70 Å, half at 5.95 Å and half at 7.44 Å)", "energy_meV_per_magnetic_atom": -1.7}, {"order": "spins opposed in none of the Mn–Mn pairs at 5.70 Å, half at 5.95 Å and none at 7.44 Å", "energy_meV_per_magnetic_atom": -0.2}, {"order": "spins opposed in none of the Mn–Mn pairs at 5.70 Å, half at 5.95 Å and all at 7.44 Å", "energy_meV_per_magnetic_atom": -0.2}, {"order": "parallel spins", "energy_meV_per_magnetic_atom": 0}]}, "structure": {"cell": {"a": 8.834, "b": 5.698, "c": 10.131, "beta": 115.55}, "sites": [["Ca", "2e", 0.2473, 0.25, 0.3482], ["Ca", "2e", 0.4034, 0.25, 0.0713], ["Mn", "2e", 0.2959, 0.25, 0.7219], ["Al", "2a", 0, 0, 0], ["Al", "2c", 0, 0, 0.5], ["H", "2e", 0.0605, 0.25, 0.83], ["Si", "2e", 0.6602, 0.25, 0.4547], ["Si", "2e", 0.6833, 0.25, 0.7734], ["Si", "2e", 0.8138, 0.25, 0.1806], ["O", "2e", 0.0604, 0.25, 0.6322], ["O", "2e", 0.0891, 0.25, 0.934], ["O", "2e", 0.4882, 0.25, 0.3139], ["O", "2e", 0.5295, 0.25, 0.8178], ["O", "2e", 0.6104, 0.25, 0.5941], ["O", "2e", 0.9312, 0.25, 0.0915], ["O", "2e", 0.9554, 0.25, 0.3554], ["O", "4f", 0.2025, 0.5177, 0.1652], ["O", "4f", 0.2295, 0.5102, 0.5316], ["O", "4f", 0.3079, 0.5218, 0.8575]], "relaxed_in": "r²SCAN+U (U = 1.7 eV on Mn)", "starting_structure": "a calculated one from the Materials Project"}, "ground_state": {"method": "r²SCAN+U", "program": "dft", "energy_above_hull_meV_per_atom": 0}, "notes_on_the_results": {"notes": ["By their coarse meshes of k-points, the list's energies can be several meV off.", "Spins are opposed in all of the Mn–Mn pairs at 5.70 Å and in half at 5.95 Å. The spins form (010) layers 2.8 Å apart, two up and two down.", "This is the lowest state found from nine collinear starts. The list's distances and energies, per Mn, are from rougher runs with fewer k-points, on the structure relaxed from parallel spins. With the full k-points, and relaxed only where that promised a gain, this state lies 1.7 meV per Mn below parallel spins. Relaxing this order promised next to no gain, so its structure is the one to which the parallel start relaxed. The list leaves out further states, from 0.0 up.", "The electrons with a U may settle in several states, and this is the lowest that a search found in this cell."]}}